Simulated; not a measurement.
{"formula": "GdY3Au4", "space_group": "Pm", "property": "relaxed structure and formation energy", "method": {"name": "r²SCAN", "program": "our DFT code", "known_error": "On alloys and other crystals with few anions or none in our tests, it missed measured formation enthalpies by 0.05 eV per atom and volumes by 1.5% on average. Its competing phases and elements may have used any of our builds. Put on one zero, their energies agreed within 0.13 meV per atom in nine of ten, but about one magnetic run in fifty ended in another state."}, "notes": ["A learned potential took the relaxation's first steps, and DFT finished it. No distortion of lower symmetry was looked for, except any that an order of spins or orbitals brings, so the crystal may be unstable against one.", "The values with spin–orbit coupling rest on a further run, with no atom moved and the spins started along c. All the others leave it out. In our tests on six compounds, our DFT code and VASP differed by 0.01 eV per atom on average in the coupling's effect on the formation energy.", "The hull is built from a list of measured and predicted phases of these elements, in the same method. Most of those were relaxed by a learned potential and then loosely by DFT, which in a few left the potential's cell as it was.", "In our tests the cohesive energies of 22 transition metals missed by 0.4 eV per atom on average, and a compound carries its elements' errors in proportion.", "The states at the Fermi level are averaged over about 0.1 eV.", "A label such as Y1 counts that element's sites, in the structure's order.", "Our list of phases has no other structure of this formula, so none was compared.", "r²SCAN can choose the wrong magnetic order in a metal."], "structure": {"cell": {"a": 5.662, "b": 4.703, "c": 7.205, "beta": 90.51}, "sites": [["Gd", "1a", 0, 0, 0], ["Y", "1a", 0.2004, 0, 0.4986], ["Y", "1b", 0.4984, 0.5, 0.1271], ["Y", "1b", 0.6994, 0.5, 0.6253], ["Au", "1a", 0.5047, 0, 0.853], ["Au", "1a", 0.693, 0, 0.3532], ["Au", "1b", 0.0047, 0.5, 0.2763], ["Au", "1b", 0.1962, 0.5, 0.7693]], "relaxed_in": "r²SCAN", "before_relaxation": {"source": "a guess, made by putting other elements into another crystal's structure, and relaxing or resizing it with learned potentials", "space_group": "Pm", "cell": {"a": 5.729, "b": 4.726, "c": 7.057, "beta": 90.25}, "sites": [["Gd", "1a", 0, 0, 0], ["Y", "1a", 0.2051, 0, 0.4986], ["Y", "1b", 0.4983, 0.5, 0.1341], ["Y", "1b", 0.7044, 0.5, 0.633], ["Au", "1a", 0.5058, 0, 0.8576], ["Au", "1a", 0.6955, 0, 0.3591], ["Au", "1b", 0.0062, 0.5, 0.2788], ["Au", "1b", 0.199, 0.5, 0.7706]]}}, "values": {"formation_energy_eV_per_atom": -0.929, "energy_above_hull_meV_per_atom": 10, "cohesive_energy_eV_per_atom": 4.69, "band_gap_eV": 0.0, "states_at_fermi_level_per_eV_per_atom": 0.75, "unenhanced_sommerfeld_coefficient_mJ_per_K2_per_mol_of_atoms": 1.78, "density_g_per_cm3": 10.49, "volume_Å3_per_atom": 23.98, "magnetic_order": "antiferromagnetic", "kind_of_order_is_decided_in_this_method": true, "net_moment_μB_per_formula_unit": 0.0, "formation_energy_with_spin_orbit_eV_per_atom": -0.968, "band_gap_with_spin_orbit_eV": 0.0, "states_at_fermi_level_with_spin_orbit_per_eV_per_atom": 0.65, "dimensions_of_bonding": 3, "is_polar": true, "nearest_neighbours_Å": {"Au–Au": 2.99, "Gd–Au": 2.99, "Y–Au": 2.99}, "neighbours": {"Gd": "7 Au at 2.99 to 3.09 Å and 6 Y at 3.76 to 3.81 Å", "Y1": "7 Au at 2.99 to 3.07 Å and 2 Gd at 3.76 and 3.80 Å", "Y2 and Y3": "7 Au at 2.99 to 3.08 Å", "Au1, Au3 and Au4": "2 Au at 2.99 Å, 2 Gd at 2.99 to 3.09 Å and 5 Y at 2.99 to 3.08 Å", "Au2": "6 Y (1 at 2.99, 1 at 3.05 and 4 at 3.06 Å), 2 Au at 2.99 Å and 1 Gd at 3.09 Å"}, "shortest_distances_of_other_pairs_Å": {"Y–Y": 3.76}, "lowest_mixture_of_other_formulas": [{"formula": "YAu", "space_group": "Cmcm", "share_of_atoms": 0.667, "formation_energy_eV_per_atom": -0.957, "structure_is_from": "the Materials Project"}, {"formula": "Gd3YAu4", "space_group": "Pmm2", "share_of_atoms": 0.333, "formation_energy_eV_per_atom": -0.9, "structure_is_by_analogy": true}], "energy_above_that_mixture_meV_per_atom": 10}, "notes_on_the_results": {"notes": ["The formation energy is relative to ferromagnetic hcp Gd, hcp Y (ferromagnetic in r²SCAN, unlike the real metal; the moments lower that metal by about 40 meV per Y atom) and fcc Au.", "The relaxed crystal is itself among the listed phases, one built by analogy with a form of Eu₃GdAu₄."]}, "run_times": {"relaxation_and_ground_state": ["The learned potential PET-OMat, first guess at the structure, which DFT may not use (8 atoms): 6 s on 4 vCPUs (Intel Xeon).", "Our DFT code, r²SCAN single point, 2 runs (8 atoms, spin-polarised): 22 s (48 k-points) and 45 s (160 k-points, light settings) on 4 vCPUs (Intel Xeon).", "Our DFT code, r²SCAN single point, 13 runs (spin-polarised): from 11 s (16 atoms, 80 k-points, light settings) to 52 s (8 atoms, 480 k-points) on 16 vCPUs, summing to 6.4 min.", "Our DFT code, r²SCAN relaxation (8 atoms, 200 k-points, spin-polarised, 5 steps): 60 s on 16 vCPUs (Intel Xeon).", "Our DFT code, r²SCAN single point with band energies (16 atoms, 240 k-points, bands at 164 k-points, spin-polarised): 76 s on 16 vCPUs (AMD EPYC).", "Our DFT code, r²SCAN single point with density of states (16 atoms, 60 k-points, 480-point k-mesh for the density of states, spin-polarised): 1.9 min on 16 vCPUs (Intel Xeon).", "Our DFT code, r²SCAN+SOC single point with density of states (16 atoms, 60 k-points, 480-point k-mesh for the density of states): 2.2 min on 16 vCPUs (Intel Xeon).", "Together these used 3.5 vCPU-hours."]}}